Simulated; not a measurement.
{"formula": "La3Au3Ga", "space_group": "C2/m", "property": "Bader charges", "method": {"name": "r²SCAN, with Bader's analysis of the density", "program": "our DFT code", "known_error": "In our tests on over 100 crystals, our DFT code's and VASP's mean charges of an element differed by 0.01 e in the median, and by about 0.3 e at most, in perchlorates, where our DFT code's match a calculation with all the electrons."}, "notes": ["Sites are numbered by element in the order of the structure's list, and are given only where an element's atoms differ by 0.05 e or more.", "A Bader charge is not an oxidation state: in a salt it's usually smaller, and in an alloy it also counts how the atoms share the space.", "Our own script averages the atoms' charges, and gives any maximum of the density on a bond between two like atoms of a non-metal or metalloid to those atoms.", "Electrons between the atoms, as in an electride, count as an atom's unless the density has a maximum there.", "The values leave out spin–orbit coupling."], "structure": {"cell": {"a": 11.213, "b": 4.393, "c": 15.73, "beta": 109.75}, "sites": [["La", "4i", 0.0387, 0, 0.3934], ["La", "4i", 0.0964, 0, 0.9197], ["La", "4i", 0.248, 0, 0.2342], ["Au", "4i", 0.3628, 0, 0.4521], ["Au", "4i", 0.3763, 0, 0.9227], ["Au", "4i", 0.4689, 0, 0.7643], ["Ga", "4i", 0.2574, 0, 0.6069]], "relaxed_in": "r²SCAN", "starting_structure": "a calculated one from the Alexandria database"}, "values": {"mean_charges_e": {"La": 1.49, "Au": -1.42, "Ga": -0.22}, "charges_of_unlike_sites_e": {"La1": 1.53, "La2": 1.49, "La3": 1.45, "Au1": -1.25, "Au2": -1.46, "Au3": -1.54}, "mean_basin_volumes_Å3": {"La": 23.8, "Au": 30.4, "Ga": 19.5}}, "ground_state": {"method": "r²SCAN", "program": "our DFT code", "energy_above_hull_meV_per_atom": 62, "magnetic_order": "none"}, "run_times": {"this_property": ["Our DFT code, r²SCAN single point with Bader charges (14 atoms, 288 k-points): 30 s on 16 vCPUs (AMD EPYC)."]}}